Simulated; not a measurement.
{"step": "Ru(Me-amd)2(CO)2* → Ru(Me-amd)2(CO)* + CO*", "covered_by": "Si*, 20 in the cell, or 12.6 a nm²", "abbreviations": {"Me-amd": "N,N'-dimethylacetamidinate, C4H9N2"}, "face": "Ru(0001)", "about": "Part of a network of reactions for the thermal atomic layer deposition of Ru on itself. The slab was cut from the crystal at rev-vdW-DF2's lattice (a = 2.711, c = 4.276 Å), and is 6.4 Å thick, with its lowest 50% of atoms held. In rev-vdW-DF2's tests of this slab with Cl, CO and an adatom, a finer k-mesh than the energies' moved an energy of adsorption by up to 0.01 eV (0.5%), a wider cell (where the site was the same) by 0.01 eV (0.6%), and more held layers by 0.07 eV (3.3%), where the percentages are of those energies' mean size.", "method": "Plane-wave PAW DFT in our DFT code. rev-vdW-DF2 made the structures and vibrations, from starts that learned potentials proposed, and r²SCAN+rVV10, optB88-vdW and RPBE are single points on those structures. optB88-vdW is close kin to rev-vdW-DF2, so their agreement shows little. RPBE has no dispersion, so it binds large fragments too weakly, to the slab and to each other. A star marks what is adsorbed. Energies are electronic, with no zero-point energy unless they say so. PET-MAD ran with D3 dispersion. The slab is Ru100, with its lowest 50 atoms held, in a cell of 1.59 nm² by 30 Å, with a dipole correction. Its k-mesh is 2×2 shifted for structures and 3×3 shifted for energies, which are extrapolated from a Gaussian smearing of 0.2 eV. Each energy had a search for lower electronic states. rev-vdW-DF2's also tested for a magnet, and the other methods have spin only where it found one. In a bond or a structure the slab's atoms are marked (s) and the layer's (l), and z is from the slab's highest atom under the layer alone. Atoms count as bonded within 1.22 times the sum of their covalent radii plus 0.1 Å, and hollows of different stacking aren't told apart. Wavenumbers are with the slab held still, so by the reduced mass the stretch of a bond to one of its atoms is too low, by up to about half where that atom is much the lighter. The layer is held still too, so the stretch of a heavy atom's bond to one of its light atoms can be several times too low. The layer serves as the surface. Its atoms stay near their places in the lowest arrangement found in which all touch the slab, and none of the slab's moves by over about 1.8 Å. Each energy is taken against that layer alone. Whatever the equation names is added to the whole layer. Whether such a layer would form, or last at a process's temperature, isn't tested here. Each reactant and product is at its lowest found, in a cell of its own with the whole layer. But Ru(Me-amd)2(CO)2* was sought by landing the free molecule, so a lower form may lie behind a barrier. A path may pass through such a form, and the values still count from the given one.", "the_layer_alone_in_rev-vdW-DF2": {"copies_by_their_bonds": {"Si to 3 Ru": 17, "Si to 2 Ru": 3}, "contacts_of_bonding_length_between_copies": {"Si–Si": 27}}, "search": "The learned potential PET-MAD began 36 scans and 80 guesses with the bonds half made, and refined the lowest. DFT tried 2 of its lowest paths, and a lower one may exist. Moves between sites are taken to be faster than the step.", "known_errors": ["Against 15 barriers of small molecules on Ru, Rh, Ir and NiAl, derived from measurements (three are those of functionals that match molecular beams, one of them RPBE), the mean absolute error was 0.41 eV (46% of the mean size) in rev-vdW-DF2, 0.50 (55%) in r²SCAN+rVV10, 0.35 (39%) in optB88-vdW and 0.16 (18%) in RPBE. On average rev-vdW-DF2 put the 7 from the gas 0.56 eV (77%) too low, the 5 splittings on the surface 0.29 eV (31%) too low and the 3 recombinations 0.28 eV (22%) too high. In rev-vdW-DF2, 29 differences between them of over 0.2 eV (0.87 on average) were 58% off, and 86% had the right sign. So rev-vdW-DF2 missed our pass mark (0.2 eV and 25%, with differences under 50% off and 85% right in sign). RPBE met it. Trends between faces are barely tested. No measured case had a halogen, a precursor or a large ligand, or was on Mo or a silicide.", "In all 26 whole reactions that were checked against tabulated enthalpies (of metal halides, carbonyls and RuO₄), all four methods put the way from the gaseous precursor to the film too far uphill, by a mean 1.6 to 1.9 eV a molecule (47% to 57% of the mean size). Their spread doesn't show this error, and how it's shared among the steps is unknown.", "That check is of clean faces. Among spectators only two values were checked, water's binding among O on Ru and CO's barrier to burning among O on Rh (with 0.44 of a layer, against the measured 0.5), and the mean absolute error was 0.18 eV (20% of the mean size) in rev-vdW-DF2, 0.33 (37%) in r²SCAN+rVV10, 0.18 (21%) in optB88-vdW and 0.27 (30%) in RPBE. These are too few for a pass.", "A lower arrangement may exist. A fragment that is no step's reactant has seldom had such a start.", "Of 161 random states and tops on covered faces, a search twice as long from another seed found one lower by over 0.1 eV for 29 (18%), by 1.12 eV at most, and only a higher one for 25. It found one for 1 of the 2 that had none.", "In 14 random cases with no spin in the narrower cells, VASP's r²SCAN+rVV10 gave the saddles' heights over their two ends within 0.008 eV of this program's on average (1.0% of their mean size), and 0.04 eV at worst."], "outcome": "The top is a saddle that was converged on DFT's forces, with a negative curvature along its mode. DFT relaxations from its two sides gave the structures before and after it. Those could stop at 0.05 eV/Å, so either may be a shelf and no true minimum. It's the highest point of a path of several stages, not all of which DFT followed.", "top_above_the_reactants_eV": {"covered": {"rev-vdW-DF2": 0.47, "r²SCAN+rVV10": 0.22, "optB88-vdW": 0.55, "RPBE": 1.61, "range": "1.39 eV, 195% of their mean size (0.33 eV without RPBE)"}, "clean": {"rev-vdW-DF2": 0.25, "r²SCAN+rVV10": 0.33, "optB88-vdW": 0.25, "RPBE": 0.36}}, "top_above_the_free_molecule_eV": {"covered": {"rev-vdW-DF2": -0.42, "r²SCAN+rVV10": -0.79, "optB88-vdW": -0.58, "RPBE": 2.06, "range": "2.85 eV, 296% of their mean size (0.37 eV without RPBE)", "signs": "differ, but only by RPBE's"}, "clean": {"rev-vdW-DF2": -4.47, "r²SCAN+rVV10": -5.19, "optB88-vdW": -4.36, "RPBE": -0.43}}, "rise_of_the_top_from_the_clean_face_eV": {"rev-vdW-DF2": 4.04, "r²SCAN+rVV10": 4.4, "optB88-vdW": 3.78, "RPBE": 2.48, "range": "1.92 eV, 52% of their mean size (0.62 eV without RPBE)", "signs": "agree"}, "rates": {"about": "By transition-state theory, at kT/h over the highest in free energy of the top and the two sides, with no tunnelling, diffusion or count of equivalent paths. Where two fragments meet, a constant is per site, and is to be multiplied by both coverages. The adsorbate's atoms vibrate harmonically on a rigid slab, with imaginary modes and those under 50 cm⁻¹ raised to that, which understates the entropy of what is loosely bound. They leave out the layer's own vibrations and the entropy of its arrangements. The products apart have no energy here, so no rise to them is counted.", "°C": [200, 300, 400], "forward": {"rev-vdW-DF2_zero_point_change_to_the_top_eV": -0.02, "rev-vdW-DF2_prefactor_over_the_top_at_300_°C_per_s": "7.4e+09", "log10_rate_constant_per_s": {"rev-vdW-DF2": [5.1, 5.9, 6.5], "r²SCAN+rVV10": [7.8, 8.1, 8.3], "optB88-vdW": [4.2, 5.2, 5.8], "RPBE": [-7.0, -4.1, -2.1], "range": [14.8, 12.2, 10.4], "range_without_RPBE": [3.6, 2.9, 2.5]}}, "from_the_gas": {"about": "Of an ideal gas that is trapped at every collision, and then either leaves or takes this step, on 15 sites a nm².", "collisions_per_site_and_s_at_10_Pa": [4500.0, 4100.0, 3700.0], "log10_chance_per_collision": {"rev-vdW-DF2": [-5.1, -5.8, -6.3], "r²SCAN+rVV10": [-1.2, -2.6, -3.5], "optB88-vdW": [-3.5, -4.5, -5.1], "RPBE": [-31.5, -27.6, -24.8], "range": [30.3, 25.0, 21.3], "range_without_RPBE": [3.9, 3.2, 2.8]}}}, "in_rev-vdW-DF2": {"apart": {"Ru(Me-amd)2(CO)2*": "no bond to the slab"}, "along_the_path": {"before": {"eV_against_the_top_on_the_structures_mesh": -0.31, "parting_Ru1–C32_Å": 2.26, "bonded": "Ru to 1 Si; C to 2 Si; O to 1 Si"}, "top": {"eV_against_the_top_on_the_structures_mesh": 0.0, "parting_Ru1–C32_Å": 3.1, "bonded": "Ru to 1 Si; C to 1 Ru and 2 Si; O to 1 Si"}, "after": {"eV_against_the_top_on_the_structures_mesh": -1.82, "parting_Ru1–C32_Å": 4.68, "bonded": "Ru to 1 Si; N to 1 Si; C to 1 Ru and 2 Si; O to 1 Si"}}, "at_the_top": {"bonds_to_the_slab_Å": {"Ru1–Si(l)": [2.67], "C32–Si(l)": [1.86, 1.93], "C32–Ru(s)": [2.24], "O33–Si(l)": [1.7]}, "own_bonds_Å": {"Ru1–N6": 2.18, "C2–N6": 1.44, "N6–C7": 1.32, "C7–C8": 1.5, "Ru1–N12": 2.07, "C7–N12": 1.33, "N12–C13": 1.44, "Ru1–N21": 2.17, "C17–N21": 1.44, "N21–C22": 1.34, "C22–C23": 1.5, "Ru1–N27": 2.06, "C22–N27": 1.34, "N27–C28": 1.44, "C32–O33": 1.38, "Ru1–C34": 1.85, "C34–O35": 1.16}, "bader_charge_e": -2.04, "bader_charges_e": {"Ru1": 1.03, "C2": 0.36, "N6": -1.13, "C7": 1.05, "C8": 0.01, "N12": -1.1, "C13": 0.38, "C17": 0.36, "N21": -1.12, "C22": 0.99, "C23": 0.01, "N27": -1.1, "C28": 0.36, "C32": -0.8, "O33": -1.32, "C34": 0.91, "O35": -1.14}, "work_function_eV": {"the_layer_alone": 4.93, "with_it": 3.9}, "wavenumbers_cm-1": "53i 30 33 50 54 66 74 81 83 99 104 117 125 133 140 145 152 153 170 186 194 208 228 238 251 264 274 289 312 334 341 368 372 394 498 534 543 551 555 568 574 579 590 607 709 780 785 920 937 979 1001 1005 1046 1063 1069 1076 1085 1087 1104 1110 1130 1134 1188 1198 1343 1348 1364 1377 1387 1394 1407 1408 1411 1416 1418 1425 1427 1429 1437 1440 1447 1450 1483 1493 1522 1555 1931 2866 2867 2877 2878 2917 2934 2936 2943 2949 2953 2971 2972 3000 3001 3008 3018 3034 3048", "structure_Å": "Ru1 0.00 0.00 4.19; C2 3.39 0.26 4.69; H3 3.88 -0.44 3.98; H4 4.00 0.30 5.60; H5 3.43 1.25 4.21; N6 2.03 -0.13 4.96; C7 1.62 -0.44 6.17; C8 2.49 -0.75 7.36; H9 2.81 0.18 7.86; H10 3.39 -1.29 7.05; H11 1.95 -1.36 8.09; N12 0.28 -0.41 6.21; C13 -0.57 -0.91 7.25; H14 -0.17 -0.65 8.24; H15 -1.56 -0.43 7.17; H16 -0.71 -2.00 7.21; C17 0.23 -3.28 4.61; H18 -0.38 -4.20 4.55; H19 1.14 -3.44 4.00; H20 0.56 -3.17 5.66; N21 -0.47 -2.12 4.14; C22 -1.75 -1.86 4.46; C23 -2.74 -2.83 5.00; H24 -2.51 -3.86 4.67; H25 -2.75 -2.81 6.10; H26 -3.76 -2.59 4.65; N27 -1.98 -0.54 4.31; C28 -3.17 0.14 4.76; H29 -3.21 1.13 4.29; H30 -4.09 -0.41 4.50; H31 -3.16 0.29 5.86; C32 -1.58 1.25 1.84; O33 -1.68 2.44 2.52; C34 0.01 1.81 4.56; O35 0.03 2.91 4.95; Si(l) 0.15 0.45 1.56; Ru(s) -1.35 1.29 -0.39; Si(l) -3.16 0.36 1.40; Si(l) -1.56 3.80 1.50"}}, "notes": ["Ru(Me-amd)2(CO)2* is bound differently on the clean face (Ru to 2 Ru; N to 1 Ru (×3); H to 1 Ru; N to 2 Ru; C to 1 Ru), so the two faces' values are of unlike states.", "Ru(Me-amd)2(CO)2* is taken as it lands from the gas, with no full bond from its Ru to the slab. A form with one may be much lower, and may be the one in which it lands on another face.", "The two faces' tops are bound in unlike ways, so their difference includes a change of path.", "In RPBE the reactant lies above the free molecule at this structure, so barriers and rates from that state mean little there."], "doubts": ["Some of these results are doubtful; see the notes after them."], "notes_on_the_results": {"doubts": ["Ru(Me-amd)2(CO)2* moves an atom of the slab or the layer by 0.76 Å, so it doesn't simply lie on the face as that was cut.", "In rev-vdW-DF2 2 of 4 starts of Ru(Me-amd)2(CO)2* didn't stay as they were. The lowest of those moved an atom of the surface by 1.9 Å, 0.02 eV below the given state, which may be short-lived.", "The top moves an atom of the slab or the layer by 1.46 Å, so it doesn't simply lie on the face as that was cut."]}, "run_times": ["a search for a fragment's layers with the learned potential PET-MAD (137 atoms): 3,958 s on 16 vCPUs (AMD EPYC).", "anneals by molecular dynamics, and relaxations with a learned potential, and not DFT (120 atoms): 50 s on one shared H100.", "relaxations with a learned potential, and not DFT (120 atoms): 1 s on one shared H100.", "rev-vdW-DF2 relaxation of a slab in our DFT code, 5 runs (120 atoms): 165 to 351 s each on 16 vCPUs (AMD EPYC, Intel Xeon).", "rev-vdW-DF2 single point on a slab in our DFT code, with a search for lower electronic states, 3 runs (120 atoms): 62 to 1,094 s each on 16 vCPUs (AMD EPYC, Intel Xeon).", "a search for a fragment's poses with the learned potential PET-MAD (155 atoms): 3,081 s on 16 vCPUs (Intel Xeon).", "a search for a step's saddles with the learned potential PET-MAD (155 atoms): 10,297 s on 16 vCPUs (Intel Xeon).", "rev-vdW-DF2 search for a saddle and its ends in our DFT code, with the learned potential PET-MAD choosing the steps (155 atoms): 4,660 s on 16 vCPUs (Intel Xeon).", "a run of our DFT code that needed more memory, 3 runs (120 to 155 atoms): 333 to 539 s each on 16 vCPUs (AMD EPYC, Intel Xeon).", "rev-vdW-DF2 single point on a slab in our DFT code, with a search for lower electronic states, 3 runs (120 to 155 atoms): 536 to 1,531 s each on 32 vCPUs (AMD EPYC, Intel Xeon).", "r²SCAN+rVV10 single point on a slab in our DFT code, with a search for lower electronic states, 3 runs (120 to 155 atoms): 519 to 1,011 s each on 16 vCPUs (AMD EPYC, Intel Xeon).", "optB88-vdW single point on a slab in our DFT code, with a search for lower electronic states, 3 runs (120 to 155 atoms): 121 to 789 s each on 16 vCPUs (AMD EPYC, Intel Xeon).", "RPBE single point on a slab in our DFT code, with a search for lower electronic states, 3 runs (120 to 155 atoms): 100 to 293 s each on 16 vCPUs (AMD EPYC, Intel Xeon).", "rev-vdW-DF2 force constants of an adsorbate by finite differences in our DFT code, 6 runs (155 atoms): 1,524 to 5,608 s each on 16 vCPUs (AMD EPYC, Intel Xeon)."]}